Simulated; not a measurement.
{"material": "amorphous SiO₂/largely crystalline HfO₂ with an oxide layer of 75% Sc and 25% Ge", "family": "dipole layers between amorphous silica and largely crystalline hafnia", "design": {"dopant": "Ge", "codopant": "Sc", "share": 75}, "added_cations_1e14_per_cm2": {"Ge": 1.81, "Sc": 5.44}, "method": "Learned potentials made this structure. NEP89 quenched the two films, and PET-MAD relaxed them, and then, with every mass set to 25 u, melted the middle of the stack at 5000 K, held it at 3200 K for 4.5 ps, cooled it to 1400 K in 9 ps and then to 100 K, and relaxed it. r²SCAN at 500 eV (PAW, Γ point, dipole correction) then relaxed it for up to 12 steps, towards 0.12 eV/Å. Atoms tagged 0 stayed where the potentials put them, and those tagged 2 moved as one body. The undoped stacks' and crystalline oxides' values were calculated beforehand in the DFT code, with the same PAW files. A threshold shift is the vacuum step of a blank, which is the same stack with a layer of HfO₂, less this stack's.", "check_against_measurements": "This method missed its check: for six elements, differences between mean shifts were 0.32 V off, where 0.25 was allowed and predicting no change gives 0.44. That supports a large change's direction, and not its size. The other quantities are unchecked. No measured shift was compared for Ge. Measured with Sc alone, in other stacks: −0.05 V for a whole film of its oxide, with fixed charge taken out (Adachi et al., ECS Transactions 11(4), 157, 2007).", "limits": "There is no silicon channel, gate metal or fixed charge, and the layer was put at the interface by hand. The potentials have no explicit long-range electrostatics. PET-MAD's energies favour large dipoles more than r²SCAN's do, so it probably exaggerates differences between layers. The slab's free faces can set its gap. The melt's height is fixed by an assumed volume for each oxide, which the added thickness mostly repeats.", "note": "This is one small glass. Its step scatters from glass to glass by 0.6 to 1.2 V, depending on the layer, so only the mean of many is a prediction. A state's shares are as the DFT code divides it among the atoms, and another division would give other shares.", "zero_of_the_shifts": "The blank only adds HfO₂ to HfO₂, which should shift nothing, yet its vacuum step lies 0.26 ± 0.05 V from that of the stack with no layer, for an unknown cause. So the zero of these shifts is unsure by about that much, and those from the blank were mostly more negative than the measured ones. This layer's mean shift is negative from the blank and positive from the stack with no layer, so the calculation doesn't show which way it moves a threshold.", "threshold_shift_of_all_cells_V": {"mean": -0.05, "standard_error": 0.074, "cells": 128, "mean_from_the_stack_with_no_layer": 0.215}, "r2SCAN": {"vacuum_step_hafnia_less_silica_eV": -1.848, "slab_gap_eV": 4.458, "highest_filled_state_shares": {"O": 0.95, "Si": 0.03, "Hf": 0.0, "Sc": 0.02, "Ge": 0.0}, "lowest_empty_state_shares": {"O": 0.4, "Si": 0.0, "Hf": 0.6, "Sc": 0.0, "Ge": 0.0}, "threshold_shift_V": 0.479, "largest_force_left_eV_per_angstrom": 0.194, "dopants": {"Ge": {"effective_coordination_number": 3.98, "oxygen_bond_angstrom": 1.752, "share_of_its_oxygens_on_Si": 0.5, "share_of_its_oxygens_on_Hf": 0.25}, "Sc": {"effective_coordination_number": 4.42, "oxygen_bond_angstrom": 2.051, "share_of_its_oxygens_on_Si": 0.36, "share_of_its_oxygens_on_Hf": 0.55}}, "Si_O_Si_bridges": 41, "oxygens_on_one_Si": 14, "O_O_bonds": 0}, "structure_from_the_learned_potentials": {"cell_angstrom": [10.5, 10.5, 29.0], "elements": "O O Si O O O O Si Si O O Si O O O Si O O Si Si Si O O Si O O O Si O O Si Si O O O O O Si Si O O O Si Si O O Si O O Si O O O O O O O O O Si O Si Si O O O O Si Si O O Si Hf O O O Hf Hf O O O Hf O Hf O Hf Hf O O Hf Hf O O O O Hf O O O O Hf Hf O Hf Hf O O O O O O O O O Hf Hf Hf Hf O O O O O Hf O O Hf O O O O Hf O O O Hf Hf O O O Hf O O O O O Sc O O O Sc O O Sc O O Ge O O Sc Sc Sc Ge O O", "tags": "100010111010110001101101111100110011101101010001000101011110010100001000112212121111212222222122211212122112112211121222122111111112122211221221111111111111111111111", "positions_angstrom": [[9.203, 2.14, 10.938], [0.514, 7.755, 8.13], [7.578, 5.099, 6.169], [5.448, 2.96, 7.523], [10.245, 10.266, 11.15], [6.96, 9.418, 5.952], [8.214, 7.195, 18.051], [7.609, 2.424, 11.169], [2.577, 0.588, 9.57], [1.35, 4.02, 5.584], [1.162, 7.757, 14.895], [0.034, 3.964, 6.569], [1.196, 1.468, 9.737], [2.344, 9.98, 13.591], [3.249, 5.728, 5.815], [6.077, 6.374, 8.423], [7.47, 6.648, 5.595], [9.888, 6.267, 9.956], [10.18, 1.062, 10.181], [3.808, 7.034, 6.579], [5.809, 4.555, 10.583], [7.207, 3.759, 10.367], [5.039, 7.69, 5.75], [8.844, 9.585, 11.692], [2.634, 5.495, 12.241], [7.904, 9.617, 10.367], [8.312, 10.408, 12.975], [4.92, 8.531, 11.503], [6.71, 7.757, 7.856], [0.316, 5.029, 7.76], [6.593, 10.382, 9.839], [3.439, 0.235, 12.616], [4.504, 6.445, 7.953], [2.979, 3.756, 7.656], [6.566, 1.269, 10.691], [2.935, 0.227, 11.09], [7.259, 2.63, 12.753], [4.164, 3.02, 8.48], [9.994, 6.805, 11.505], [1.439, 4.97, 15.792], [4.05, 3.232, 5.332], [1.971, 6.102, 9.611], [5.555, 2.891, 5.917], [10.361, 7.688, 15.873], [9.461, 0.794, 8.763], [3.743, 1.508, 8.888], [9.966, 0.881, 7.233], [5.364, 9.375, 10.164], [0.534, 10.145, 6.921], [2.902, 4.169, 6.065], [2.411, 9.718, 8.66], [6.063, 6.046, 9.981], [6.595, 4.036, 5.404], [4.694, 9.695, 12.661], [0.008, 2.388, 6.957], [9.308, 3.744, 14.546], [3.555, 7.733, 11.076], [5.944, 7.538, 12.208], [1.002, 7.379, 11.671], [0.559, 6.25, 8.771], [9.084, 4.483, 6.003], [9.618, 0.078, 16.637], [1.488, 8.949, 7.574], [4.576, 3.848, 9.799], [8.576, 0.774, 6.423], [6.12, 1.372, 5.742], [6.996, 5.216, 7.704], [7.029, 0.372, 6.678], [2.358, 6.633, 11.133], [2.605, 8.134, 6.689], [6.599, 0.377, 8.302], [6.583, 7.89, 6.231], [0.308, 3.346, 15.858], [3.007, 8.989, 19.951], [6.516, 5.514, 23.66], [1.597, 0.266, 21.854], [4.276, 3.811, 19.577], [2.708, 9.013, 22.136], [5.721, 3.789, 18.024], [9.374, 3.764, 21.656], [9.591, 9.152, 15.88], [1.805, 2.035, 18.209], [8.264, 9.054, 19.937], [9.625, 3.762, 19.506], [4.074, 2.016, 23.624], [1.953, 9.004, 18.152], [0.121, 0.262, 23.241], [4.127, 0.267, 21.66], [9.322, 2.015, 23.615], [2.711, 2.016, 22.145], [7.958, 5.513, 22.132], [9.321, 5.518, 23.611], [6.517, 9.009, 23.66], [3.021, 2.052, 20.02], [1.265, 2.014, 23.668], [5.372, 0.26, 23.245], [4.124, 3.763, 21.661], [9.445, 1.37, 15.708], [0.348, 8.967, 19.583], [6.843, 3.761, 21.853], [4.318, 7.202, 19.525], [5.371, 7.261, 23.238], [0.411, 7.506, 17.428], [5.372, 3.762, 23.246], [7.96, 2.013, 22.138], [8.256, 5.493, 20.014], [2.999, 5.514, 19.978], [1.594, 3.764, 21.855], [2.903, 7.213, 18.047], [5.484, 9.046, 19.519], [9.371, 7.262, 21.649], [6.844, 0.262, 21.851], [0.314, 3.625, 17.812], [5.712, 7.069, 17.964], [6.868, 2.149, 18.413], [0.119, 3.764, 23.244], [6.877, 8.8, 18.043], [2.708, 5.515, 22.138], [1.263, 5.516, 23.662], [9.375, 0.267, 21.653], [3.71, 7.282, 14.269], [4.122, 7.261, 21.654], [6.516, 2.01, 23.664], [4.404, 0.315, 19.592], [8.234, 1.934, 19.939], [0.259, 1.923, 19.625], [9.649, 0.168, 19.587], [5.545, 2.054, 19.893], [7.138, 5.548, 14.289], [3.17, 9.386, 16.187], [2.96, 0.325, 18.192], [0.119, 7.263, 23.236], [5.534, 5.497, 19.913], [1.59, 7.264, 21.844], [4.074, 9.012, 23.611], [7.958, 9.012, 22.13], [6.91, 5.479, 18.458], [0.408, 0.121, 17.664], [6.842, 7.263, 21.843], [1.266, 9.01, 23.66], [9.627, 7.284, 19.486], [9.323, 9.014, 23.606], [4.072, 5.516, 23.616], [1.686, 2.041, 16.188], [5.683, 0.572, 17.847], [9.431, 6.494, 15.367], [1.76, 5.464, 18.03], [9.645, 5.603, 12.562], [3.868, 1.676, 13.168], [6.159, 1.546, 15.013], [5.107, 0.056, 15.942], [6.371, 9.181, 16.192], [8.411, 0.154, 17.816], [7.989, 1.425, 14.152], [4.325, 4.564, 14.451], [5.455, 4.579, 12.145], [2.681, 8.649, 14.676], [8.202, 3.776, 18.065], [9.042, 8.015, 11.984], [2.652, 5.525, 14.215], [5.482, 6.161, 13.482], [5.23, 3.005, 13.596], [8.825, 5.383, 14.101], [0.23, 5.574, 19.424], [2.904, 3.758, 18.091]]}, "structure_after_r2SCAN": {"cell_angstrom": [10.5, 10.5, 29.0], "elements": "O O Si O O O O Si Si O O Si O O O Si O O Si Si Si O O Si O O O Si O O Si Si O O O O O Si Si O O O Si Si O O Si O O Si O O O O O O O O O Si O Si Si O O O O Si Si O O Si Hf O O O Hf Hf O O O Hf O Hf O Hf Hf O O Hf Hf O O O O Hf O O O O Hf Hf O Hf Hf O O O O O O O O O Hf Hf Hf Hf O O O O O Hf O O Hf O O O O Hf O O O Hf Hf O O O Hf O O O O O Sc O O O Sc O O Sc O O Ge O O Sc Sc Sc Ge O O", "tags": "100010111010110001101101111100110011101101010001000101011110010100001000112212121111212222222122211212122112112211121222122111111112122211221221111111111111111111111", "positions_angstrom": [[9.213, 2.028, 10.977], [0.514, 7.755, 8.13], [7.578, 5.099, 6.169], [5.448, 2.96, 7.523], [10.262, 10.138, 11.09], [6.96, 9.418, 5.952], [8.452, 6.673, 17.434], [7.602, 2.317, 11.105], [2.625, 0.569, 9.588], [1.35, 4.02, 5.584], [1.546, 7.266, 14.563], [0.034, 3.964, 6.569], [1.225, 1.397, 9.828], [2.396, 9.815, 13.376], [3.249, 5.728, 5.815], [6.077, 6.374, 8.423], [7.47, 6.648, 5.595], [9.867, 6.259, 9.887], [10.196, 0.978, 10.184], [3.808, 7.034, 6.579], [5.842, 4.502, 10.57], [7.194, 3.636, 10.285], [5.039, 7.69, 5.75], [8.866, 9.431, 11.613], [2.716, 5.195, 12.026], [7.948, 9.452, 10.267], [8.295, 10.278, 12.856], [5.018, 8.335, 11.502], [6.71, 7.757, 7.856], [0.316, 5.029, 7.76], [6.627, 10.253, 9.801], [3.608, 0.141, 12.612], [4.504, 6.445, 7.953], [2.979, 3.756, 7.656], [6.606, 1.109, 10.697], [3.153, 0.287, 11.087], [7.279, 2.538, 12.688], [4.164, 3.02, 8.48], [9.984, 6.643, 11.46], [1.684, 4.505, 15.376], [4.05, 3.232, 5.332], [1.993, 6.089, 9.542], [5.555, 2.891, 5.917], [10.64, 7.211, 15.403], [9.461, 0.794, 8.763], [3.743, 1.508, 8.888], [9.966, 0.881, 7.233], [5.407, 9.24, 10.182], [0.534, 10.145, 6.921], [2.902, 4.169, 6.065], [2.411, 9.718, 8.66], [6.08, 5.998, 9.973], [6.595, 4.036, 5.404], [4.798, 9.495, 12.714], [0.008, 2.388, 6.957], [9.555, 3.247, 14.113], [3.605, 7.589, 11.112], [6.126, 7.409, 12.173], [1.029, 7.089, 11.726], [0.559, 6.25, 8.771], [9.084, 4.483, 6.003], [9.945, -0.444, 16.041], [1.488, 8.949, 7.574], [4.572, 3.829, 9.817], [8.576, 0.774, 6.423], [6.12, 1.372, 5.742], [6.996, 5.216, 7.704], [7.029, 0.372, 6.678], [2.411, 6.461, 11.082], [2.605, 8.134, 6.689], [6.599, 0.377, 8.302], [6.583, 7.89, 6.231], [0.713, 2.782, 15.306], [3.284, 8.374, 19.375], [6.802, 4.95, 23.026], [1.883, -0.298, 21.22], [4.599, 3.244, 18.932], [2.994, 8.449, 21.502], [5.96, 3.29, 17.298], [9.66, 3.201, 21.021], [9.929, 8.671, 15.221], [2.085, 1.478, 17.701], [8.51, 8.521, 19.295], [9.82, 3.182, 18.862], [4.36, 1.452, 22.99], [2.199, 8.469, 17.665], [0.407, -0.301, 22.607], [4.413, -0.297, 21.026], [9.608, 1.452, 22.981], [2.997, 1.452, 21.511], [8.244, 4.95, 21.498], [9.607, 4.955, 22.977], [6.803, 8.445, 23.026], [3.326, 1.529, 19.436], [1.551, 1.45, 23.034], [5.658, -0.304, 22.611], [4.41, 3.199, 21.027], [9.905, 0.907, 15.189], [0.602, 8.451, 19.074], [7.129, 3.198, 21.219], [4.588, 6.633, 18.885], [5.657, 6.697, 22.604], [0.593, 7.062, 16.969], [5.658, 3.198, 22.612], [8.246, 1.449, 21.504], [8.497, 4.915, 19.359], [3.274, 4.959, 19.359], [1.88, 3.2, 21.221], [3.13, 6.671, 17.426], [5.752, 8.428, 18.961], [9.657, 6.699, 21.015], [7.13, -0.302, 21.217], [0.577, 3.004, 17.235], [5.943, 6.538, 17.284], [7.098, 1.614, 17.478], [0.405, 3.2, 22.61], [7.092, 8.269, 17.412], [2.994, 4.952, 21.504], [1.55, 4.952, 23.028], [9.662, -0.296, 21.019], [3.966, 7.071, 13.851], [4.408, 6.697, 21.02], [6.802, 1.446, 23.03], [4.737, -0.258, 18.977], [8.473, 1.387, 19.201], [0.528, 1.366, 19.086], [9.874, -0.347, 18.962], [5.821, 1.5, 19.064], [7.278, 4.932, 14.396], [3.573, 9.001, 15.76], [3.184, -0.233, 17.747], [0.405, 6.699, 22.602], [5.818, 4.947, 19.238], [1.877, 6.7, 21.21], [4.36, 8.448, 22.976], [8.244, 8.449, 21.496], [7.175, 4.946, 17.756], [0.696, -0.432, 17.102], [7.128, 6.699, 21.209], [1.552, 8.447, 23.026], [9.88, 6.752, 18.856], [9.609, 8.45, 22.972], [4.358, 4.952, 22.982], [2.082, 1.51, 15.665], [5.984, -0.209, 17.244], [9.746, 5.994, 14.934], [2.04, 4.893, 17.52], [9.446, 5.322, 12.259], [4.239, 1.419, 13.355], [6.726, 1.358, 15.215], [5.525, -0.492, 15.259], [6.67, 8.543, 15.474], [8.688, -0.404, 17.126], [8.323, 1.38, 13.946], [4.542, 4.51, 14.45], [5.589, 4.542, 12.156], [2.912, 8.398, 14.282], [8.462, 3.247, 17.348], [9.116, 7.888, 11.989], [2.839, 5.37, 13.974], [5.786, 6.071, 13.551], [5.5, 2.988, 13.721], [8.923, 4.872, 13.856], [0.459, 5.013, 18.804], [3.182, 3.198, 17.517]]}, "run_times": ["melt and quench of 2 cells with the learned potential PET-MAD, 64 runs (165 atoms): 1,991 to 5,880 s each on 4 vCPUs (AMD EPYC, Intel Xeon).", "r²SCAN relaxation, 128 runs (165 atoms): 129 to 1,307 s each on 16 vCPUs (AMD EPYC, Intel Xeon).", "HSE06 single point, 4 runs (165 atoms): 437 to 1,139 s each on 16 vCPUs (AMD EPYC, Intel Xeon)."]}